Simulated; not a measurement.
{"material": "amorphous Zr₂Al₂O₇", "defect": "O vacancy", "method": "These results are calculated by density functional theory, in the hybrid HSE06 unless a key names another functional. The film is modelled by 6 periodic cells, with no surface, which were chosen from 8 for a low energy and a wide gap. First the learned potential PET-MAD-S 1.6 quenched them from the melt at about 60 K/ps, with springs to keep hot anions from pairing. r²SCAN then aged each by keeping whichever of over 100 local disturbances lowered it, and r²SCAN+rVV10 relaxed it to zero stress. Plain r²SCAN then relaxed its atoms once more. Each site is a random O atom of a cell. The film only relaxes about the defect, and isn't melted or annealed with it. The search can move the defect by a bond or more, and to another place at each charge. Our plane-wave PAW DFT code relaxed each charge at fixed volume and spin, first in r²SCAN (500 eV) from distorted starts and from the neighbouring charges' structures, and then in HSE06 (450 eV) from the best of those, at Γ. Spin–orbit coupling and zero-point motion are left out. Charged cells have Kumagai and Oba's correction, and vertical levels that of Gake et al., both in our own code, with the film's dielectric constants from perturbation theory in r²SCAN, at Γ in one to three of its cells.", "known_error": "In our tests, mostly on vacancies, H and main-group guests in oxides and nitrides, a site's thermodynamic level in HSE06 moved by 0.05 eV in VASP at the same structures (root mean square), by 0.2 in a cell four times as large, and by 0.2 with 60% more starts, which moved a mean of six sites by 0.1. Most hardly moved, and a few by 1 eV or more. Those starts moved HSE06's vertical levels by 0.4 eV, and formation energies in both HSE06 and r²SCAN by 0.2, apart from two sites in Si₃N₄. Where we compared them, HSE06's gaps of such cells lay from about 1.5 eV under measured ones (SiO₂ and AlN) to about 1 over (Nb₂O₅), so whether a level near an edge is in a real film's gap isn't settled.", "check_against_measurements": "In HSE06, eleven vertical levels in amorphous oxides were 0.9 eV from measured absorption, photoemission and detrapping energies (root mean square), which misses our bar of 0.6, though an absorption also has the attraction that these leave out. The error in a change was 1.2 eV, against 2.1 for predicting none. HSE06's thermodynamic levels in two silicate glasses failed against redox potentials in melts: under 80% of pairs were in order, and changes were worse than predicting none. A melt compensates each charge and these cells don't, and the errors follow the defect's charge, by about 1 eV for each unit.", "definitions": "A level is the Fermi level at which two relaxed charges are equal in energy, whatever barrier lies between them. A vertical level keeps the atoms of its first charge, and has no attraction between electron and hole. Each method's edges are its own highest filled and lowest empty levels of the same cell with nothing added. They can be tail states, and they and the film's own traps can lie on the miscoordinated atoms that a fast quench leaves. U is the level at which a charge gains an electron less that at which it loses one. It is given only at sites where every carrier is on or beside the defect, so its mean needn't be the difference of the mean levels. A carrier counts as spread if under about half of it lies in a sphere of 15 atoms' volume. So small a cell can't hold a shallow, hydrogen-like state. A state with no unpaired electron is spin-restricted. Each method has its own state of each charge, which is the lowest that it found, except that one with a spread carrier has to be 0.7 eV lower to count, and one with a carrier trapped elsewhere 0.5 eV. Charges that weren't tried can be lower, as the film itself can trap further carriers. A bond is any contact within 0.45 Å of the covalent radii's sum that no third atom bridges at over 80°. Formation energies have the Fermi level at the method's own valence edge, and exchange atoms with O₂ molecules. They leave out what the glass itself gained, where undoing the defect shows a gain. That as first relaxed is of the vacancy where it was made, with no search. An atom's spin or share is that in its Voronoi cell.", "charges_tried": ["+2", "+1", "0", "−1", "−2"], "site": "5 of 6", "place_angstrom": [4.32, 8.1, 2.23], "bonds_of_the_O_that_was_there_in_r2scan": "Zr at 2.00, Zr at 2.11, Zr at 2.19 Å", "the_host_cells_atoms_by_number_of_bonds_in_r2scan": {"Al": {"4": 6, "5": 8, "6": 6}, "O": {"2": 1, "3": 45, "4": 22, "5": 2}, "Zr": {"5": 1, "6": 5, "7": 12, "8": 2}}, "structure_before_relaxing_made_from_the_r2scan_host": {"lattice_angstrom": [[10.869, -0.009, 0.049], [-0.009, 10.993, -0.006], [0.049, -0.006, 10.431]], "positions_angstrom": {"Al1": [4.54, 2.2, 2.85], "Al2": [7.23, 6.58, 1.4], "Al3": [8.77, 4.85, 7.53], "Al4": [7.01, 7.08, 8.87], "Al5": [2.07, 6.8, 0.19], "Al6": [7.71, 7.57, 6.02], "Al7": [2.4, 2.73, 5.15], "Al8": [10.61, 6.17, 1.85], "Al9": [3.78, 3.19, 8.09], "Al10": [0.81, 1.35, 6.95], "Al11": [2.2, 9.69, 9.17], "Al12": [6.32, 4.21, 2.94], "Al13": [1.89, 7.08, 7.37], "Al14": [0.9, 4.27, 7.18], "Al15": [6.48, 4.08, 9.86], "Al16": [10.73, 0.27, 9.33], "Al17": [2.63, 1.6, 0.32], "Al18": [9.0, 5.16, 4.29], "Al19": [6.86, 0.26, 3.56], "Al20": [4.09, 6.06, 8.89], "O21": [10.3, 10.08, 3.22], "O22": [1.22, 5.75, 6.29], "O23": [7.69, 0.36, 1.95], "O24": [5.91, 7.18, 5.48], "O25": [10.47, 1.78, 8.33], "O26": [1.42, 1.98, 3.73], "O27": [4.53, 3.98, 2.56], "O28": [4.63, 10.39, 7.67], "O29": [9.18, 8.86, 5.87], "O30": [0.25, 7.78, 7.9], "O31": [10.21, 2.39, 2.43], "O32": [8.55, 1.32, 4.14], "O33": [1.42, 8.1, 5.55], "O34": [5.29, 10.44, 3.0], "O35": [7.63, 3.9, 8.44], "O36": [5.32, 7.36, 8.68], "O37": [1.88, 6.07, 2.02], "O38": [0.51, 9.73, 10.02], "O39": [10.82, 4.63, 1.04], "O40": [3.54, 6.63, 4.18], "O41": [6.42, 0.64, 5.35], "O42": [9.19, 2.91, 10.43], "O43": [3.74, 6.48, 6.97], "O44": [0.26, 7.19, 0.34], "O45": [8.87, 6.48, 2.0], "O46": [2.47, 8.55, 0.35], "O47": [7.41, 9.53, 4.18], "O48": [6.85, 8.86, 7.02], "O49": [2.08, 10.28, 2.38], "O50": [0.95, 1.31, 10.34], "O51": [6.52, 2.17, 9.91], "O52": [3.2, 10.86, 10.04], "O53": [3.78, 2.18, 9.52], "O54": [10.35, 4.6, 8.26], "O55": [3.42, 3.81, 6.41], "O56": [3.84, 1.22, 1.6], "O57": [3.95, 1.98, 4.45], "O58": [6.32, 2.14, 3.16], "O59": [8.75, 4.31, 5.85], "O60": [2.49, 1.23, 6.31], "O61": [0.74, 2.95, 6.05], "O62": [5.01, 1.94, 7.36], "O63": [8.09, 3.92, 3.42], "O64": [10.67, 5.2, 3.64], "O65": [2.02, 3.2, 0.94], "O66": [2.32, 4.39, 4.16], "O67": [6.96, 5.92, 10.2], "O68": [0.12, 7.64, 2.97], "O69": [9.61, 9.98, 8.11], "O70": [7.2, 0.06, 8.56], "O71": [9.12, 0.4, 10.19], "O72": [4.91, 4.48, 8.81], "O73": [3.83, 6.16, 0.27], "O74": [8.26, 1.65, 6.8], "O75": [1.89, 3.52, 8.45], "O76": [9.44, 9.06, 1.13], "O77": [2.25, 6.23, 8.94], "O78": [1.17, 10.76, 7.96], "O79": [8.04, 6.51, 7.5], "O80": [5.61, 10.26, 0.19], "O81": [6.89, 3.91, 1.23], "O82": [6.0, 4.2, 4.88], "O83": [10.73, 0.31, 5.83], "O84": [6.07, 6.02, 2.65], "O85": [2.76, 8.61, 7.89], "O86": [4.41, 9.47, 5.24], "O87": [7.09, 8.33, 1.95], "O88": [8.47, 6.82, 4.56], "O89": [7.97, 8.31, 9.63], "Zr90": [5.14, 0.71, 9.17], "Zr91": [10.55, 0.92, 3.88], "Zr92": [4.37, 0.57, 5.95], "Zr93": [3.9, 10.02, 1.46], "Zr94": [7.96, 10.5, 6.7], "Zr95": [8.28, 1.89, 8.83], "Zr96": [4.37, 5.26, 5.45], "Zr97": [0.68, 9.19, 1.63], "Zr98": [0.15, 9.37, 6.51], "Zr99": [9.99, 8.29, 9.5], "Zr100": [1.05, 3.66, 2.59], "Zr101": [7.61, 10.09, 0.36], "Zr102": [0.35, 3.29, 9.92], "Zr103": [8.88, 8.44, 3.13], "Zr104": [4.71, 8.46, 6.99], "Zr105": [7.42, 2.65, 5.23], "Zr106": [8.27, 2.4, 1.75], "Zr107": [3.98, 5.94, 2.19], "Zr108": [5.53, 8.5, 3.76], "Zr109": [1.43, 6.46, 4.34]}}, "gap_in_hse06_ev": 4.98, "gap_in_r2scan_ev": 3.8, "levels": [{"charges": "+2/+1", "above_valence_edge_in_hse06_ev": 3.35, "below_conduction_edge_in_hse06_ev": 1.63, "above_valence_edge_in_r2scan_ev": 2.47}, {"charges": "+1/0", "above_valence_edge_in_hse06_ev": 4.14, "below_conduction_edge_in_hse06_ev": 0.84, "above_valence_edge_in_r2scan_ev": 3.34}, {"charges": "0/−1", "above_valence_edge_in_hse06_ev": 4.47, "below_conduction_edge_in_hse06_ev": 0.51, "above_valence_edge_in_r2scan_ev": 3.76}, {"charges": "−1/−2", "above_valence_edge_in_hse06_ev": 4.79, "below_conduction_edge_in_hse06_ev": 0.18, "above_valence_edge_in_r2scan_ev": 3.95}], "vertical_levels": [{"from_charge": "+2", "to_charge": "+1", "above_valence_edge_in_hse06_ev": 4.66, "below_conduction_edge_in_hse06_ev": 0.31}, {"from_charge": "+1", "to_charge": "+2", "above_valence_edge_in_hse06_ev": 1.94, "below_conduction_edge_in_hse06_ev": 3.04}, {"from_charge": "0", "to_charge": "+1", "above_valence_edge_in_hse06_ev": 3.27, "below_conduction_edge_in_hse06_ev": 1.71}, {"from_charge": "−1", "to_charge": "0", "above_valence_edge_in_hse06_ev": 3.7, "below_conduction_edge_in_hse06_ev": 1.28}, {"from_charge": "−1", "to_charge": "−2", "above_valence_edge_in_hse06_ev": 5.4, "below_conduction_edge_in_hse06_ev": -0.42, "notes_on_hse06": ["Here it lies within the conduction band."]}, {"from_charge": "−2", "to_charge": "−1", "above_valence_edge_in_hse06_ev": 4.12, "below_conduction_edge_in_hse06_ev": 0.85}], "u_by_charge_in_hse06_ev": {"+1": 0.79, "0": 0.33, "−1": 0.33}, "neutral_formation_energy_as_first_relaxed_in_hse06_ev": 6.2, "neutral_formation_energy_as_first_relaxed_in_r2scan_ev": 5.92, "states_in_hse06": [{"charge": "+2", "unpaired_electrons": 0, "lowest_of_the_charges_tried_at_fermi_levels": "below 3.35 eV", "formation_energy_in_hse06_ev": -1.35, "formation_energy_in_r2scan_ev": 0.43, "correction_included_in_hse06_ev": 0.21, "unpaired_electrons_tried_in_either_method": [0], "starts": {"HSE06": 1, "r²SCAN": 7}, "largest_force_ev_per_angstrom": 0.034, "relaxed_positions_of_atoms_that_moved_over_0.15_angstrom": {"Al1": [4.65, 2.11, 2.92], "Al5": [2.12, 6.98, 0.4], "Al8": [10.58, 6.27, 1.71], "Al11": [2.17, 9.98, 8.86], "Al12": [6.41, 4.37, 2.97], "Al14": [0.98, 4.42, 7.17], "Al16": [10.93, 0.54, 9.53], "Al17": [2.69, 2.14, 0.47], "Al19": [6.68, 0.01, 3.49], "Al20": [4.19, 6.08, 9.24], "O21": [10.16, 9.97, 3.34], "O22": [1.22, 5.92, 6.31], "O23": [7.73, 0.21, 2.0], "O26": [1.46, 2.18, 3.8], "O27": [4.78, 3.78, 2.52], "O29": [9.06, 8.83, 5.68], "O30": [0.32, 7.97, 7.87], "O32": [8.78, 1.44, 4.11], "O33": [1.33, 8.28, 5.3], "O34": [5.08, 10.19, 2.9], "O37": [1.69, 6.04, 2.07], "O38": [0.72, 9.88, 10.07], "O40": [3.67, 6.79, 3.85], "O41": [6.45, 0.49, 5.29], "O42": [9.19, 2.72, 10.5], "O43": [3.64, 6.64, 6.74], "O44": [0.33, 7.33, 0.3], "O46": [2.54, 8.54, 1.22], "O47": [7.18, 9.3, 4.12], "O48": [6.83, 8.69, 7.07], "O49": [1.65, 10.77, 2.34], "O50": [1.08, 1.74, 10.43], "O52": [3.26, 10.75, 9.94], "O58": [6.39, 1.87, 3.18], "O61": [0.85, 3.07, 6.1], "O64": [10.72, 5.15, 3.82], "O65": [2.45, 3.67, 1.33], "O66": [2.6, 4.57, 4.13], "O69": [9.49, 9.91, 7.87], "O70": [7.15, -0.04, 8.68], "O71": [9.25, 0.17, 10.09], "O72": [4.9, 4.49, 8.97], "O73": [3.87, 6.32, 0.55], "O74": [8.18, 1.51, 6.84], "O75": [1.91, 3.77, 8.55], "O77": [2.43, 6.5, 9.09], "O78": [1.05, 10.97, 7.97], "O80": [5.54, 10.34, 0.31], "O83": [10.88, 0.35, 5.71], "O84": [5.93, 6.08, 2.59], "O85": [2.76, 8.76, 7.8], "O87": [6.97, 8.3, 1.82], "Zr91": [10.78, 0.85, 3.72], "Zr93": [3.64, 10.29, 1.44], "Zr94": [7.83, 10.41, 6.77], "Zr97": [0.57, 9.26, 1.73], "Zr98": [0.0, 9.39, 6.32], "Zr99": [10.03, 8.59, 9.46], "Zr100": [0.91, 3.75, 2.66], "Zr102": [0.12, 3.51, 9.77], "Zr105": [7.49, 2.5, 5.17], "Zr106": [8.28, 2.33, 1.9], "Zr107": [3.66, 5.35, 2.23], "Zr108": [5.42, 8.25, 3.75]}}, {"charge": "+1", "unpaired_electrons": 1, "carriers": "on or beside the defect", "lowest_of_the_charges_tried_at_fermi_levels": "above 3.35 eV and below 4.14 eV", "formation_energy_in_hse06_ev": 2.0, "formation_energy_in_r2scan_ev": 2.9, "correction_included_in_hse06_ev": 0.05, "atoms_with_most_spin": [{"atom": "Zr108", "spin": 0.47, "from_where_the_vacancy_was_made_angstrom": 1.9, "bonds": "O at 2.06, O at 2.12, O at 2.13, O at 2.22, O at 2.40, O at 2.46, O at 2.84 Å"}, {"atom": "Zr93", "spin": 0.27, "from_where_the_vacancy_was_made_angstrom": 2.2, "bonds": "O at 2.01, O at 2.05, O at 2.06, O at 2.13, O at 2.15 Å"}], "unpaired_electrons_tried_in_either_method": [1], "starts": {"HSE06": 1, "r²SCAN": 20}, "largest_force_ev_per_angstrom": 0.043, "relaxed_positions_of_atoms_that_moved_over_0.15_angstrom": {"Al1": [4.6, 2.01, 2.86], "Al2": [7.14, 6.46, 1.42], "Al5": [2.13, 6.94, 0.44], "Al7": [2.52, 2.83, 5.18], "Al10": [0.8, 1.45, 6.84], "Al11": [2.18, 9.97, 8.89], "Al13": [1.98, 7.1, 7.51], "Al20": [4.19, 6.09, 9.24], "O21": [10.07, 9.91, 3.33], "O26": [1.46, 2.18, 3.81], "O27": [4.61, 3.7, 2.38], "O33": [1.33, 8.28, 5.28], "O37": [1.8, 5.94, 2.04], "O40": [3.67, 6.8, 3.97], "O43": [3.68, 6.62, 6.85], "O46": [2.47, 8.56, 1.18], "O49": [1.35, 10.92, 2.32], "O50": [0.95, 1.37, 10.19], "O55": [3.54, 3.91, 6.43], "O61": [0.85, 3.09, 6.06], "O66": [2.63, 4.54, 4.08], "O72": [4.88, 4.49, 8.99], "O73": [3.91, 6.34, 0.57], "O75": [1.92, 3.72, 8.49], "O77": [2.42, 6.44, 9.14], "O78": [1.12, 10.86, 7.81], "O83": [10.87, 0.35, 5.66], "O84": [5.92, 5.91, 2.64], "O87": [6.96, 8.22, 1.93], "Zr91": [10.79, 0.8, 3.65], "Zr97": [0.54, 9.3, 1.68], "Zr98": [0.09, 9.42, 6.37], "Zr107": [3.83, 5.49, 2.34]}}, {"charge": "0", "unpaired_electrons": 0, "carriers": "on or beside the defect", "lowest_of_the_charges_tried_at_fermi_levels": "above 4.14 eV and below 4.47 eV", "formation_energy_in_hse06_ev": 6.14, "formation_energy_in_r2scan_ev": 6.24, "other_minima": [{"uncorrected_energy_over_this_in_hse06_ev": -0.29, "unpaired_electrons": 2, "carriers": "some trapped elsewhere in the film"}, {"uncorrected_energy_over_this_in_hse06_ev": 0.06, "unpaired_electrons": 0}], "unpaired_electrons_tried_in_either_method": [0, 2], "starts": {"HSE06": 3, "r²SCAN": 23}, "largest_force_ev_per_angstrom": 0.018, "relaxed_positions_of_atoms_that_moved_over_0.15_angstrom": {"Al5": [2.1, 6.92, 0.4], "Al7": [2.51, 2.83, 5.17], "Al10": [0.8, 1.44, 6.82], "Al11": [2.17, 9.96, 8.89], "Al20": [4.13, 6.11, 9.1], "O21": [10.09, 9.92, 3.35], "O26": [1.46, 2.17, 3.8], "O27": [4.6, 3.78, 2.4], "O33": [1.34, 8.26, 5.31], "O38": [0.63, 9.72, 9.92], "O40": [3.64, 6.77, 4.08], "O46": [2.42, 8.56, 1.09], "O49": [1.34, 10.93, 2.28], "O50": [0.95, 1.34, 10.17], "O61": [0.84, 3.09, 6.06], "O66": [2.57, 4.53, 4.06], "O73": [3.87, 6.28, 0.47], "O75": [1.92, 3.7, 8.49], "O77": [2.34, 6.42, 9.12], "O78": [1.13, 10.85, 7.79], "O83": [10.86, 0.36, 5.64], "Zr91": [10.79, 0.82, 3.63], "Zr96": [4.46, 5.38, 5.48], "Zr97": [0.55, 9.3, 1.67], "Zr98": [0.08, 9.42, 6.35], "Zr107": [3.87, 5.63, 2.32]}}, {"charge": "−1", "unpaired_electrons": 1, "carriers": "on or beside the defect", "lowest_of_the_charges_tried_at_fermi_levels": "above 4.47 eV and below 4.79 eV", "formation_energy_in_hse06_ev": 10.61, "formation_energy_in_r2scan_ev": 10.0, "correction_included_in_hse06_ev": 0.17, "O_atoms_that_moved_over_1.2_angstrom_and_may_have_moved_the_defect": 1, "atoms_with_most_spin": [{"atom": "Zr97", "spin": 0.27, "from_where_the_vacancy_was_made_angstrom": 3.7, "bonds": "O at 1.91, O at 2.15, O at 2.17, O at 2.25, O at 2.27, O at 2.33, O at 2.38 Å"}, {"atom": "Zr107", "spin": 0.13, "from_where_the_vacancy_was_made_angstrom": 2.1, "bonds": "O at 1.94, O at 2.10, O at 2.14, O at 2.14, O at 2.19 Å"}, {"atom": "Zr109", "spin": 0.13, "from_where_the_vacancy_was_made_angstrom": 4.0, "bonds": "O at 2.09, O at 2.09, O at 2.13, O at 2.17, O at 2.18, O at 2.33 Å"}, {"atom": "Zr100", "spin": 0.11, "from_where_the_vacancy_was_made_angstrom": 5.5, "bonds": "O at 1.96, O at 2.09, O at 2.15, O at 2.16, O at 2.18, O at 2.20 Å"}], "other_minima": [{"uncorrected_energy_over_this_in_hse06_ev": -0.33, "unpaired_electrons": 1, "carriers": "some trapped elsewhere in the film"}], "unpaired_electrons_tried_in_either_method": [1], "starts": {"HSE06": 2, "r²SCAN": 26}, "largest_force_ev_per_angstrom": 0.018, "relaxed_positions_of_atoms_that_moved_over_0.15_angstrom": {"Al5": [2.08, 6.87, 0.05], "O24": [5.97, 7.32, 5.4], "O37": [4.37, 8.13, 2.21], "O46": [2.55, 8.58, 0.18], "O55": [3.31, 3.73, 6.49], "Zr96": [4.17, 5.09, 5.37], "Zr97": [0.8, 9.05, 1.65]}}, {"charge": "−2", "unpaired_electrons": 0, "carriers": "on or beside the defect", "lowest_of_the_charges_tried_at_fermi_levels": "above 4.79 eV", "formation_energy_in_hse06_ev": 15.4, "formation_energy_in_r2scan_ev": 13.96, "correction_included_in_hse06_ev": 0.55, "O_atoms_that_moved_over_1.2_angstrom_and_may_have_moved_the_defect": 1, "unpaired_electrons_tried_in_either_method": [0], "starts": {"HSE06": 1, "r²SCAN": 25}, "largest_force_ev_per_angstrom": 0.046, "relaxed_positions_of_atoms_that_moved_over_0.15_angstrom": {"O24": [5.97, 7.32, 5.4], "O37": [4.38, 8.15, 2.21], "O46": [2.58, 8.61, 0.13], "O55": [3.31, 3.71, 6.52], "O66": [2.33, 4.27, 4.32], "O68": [0.0, 7.51, 2.98], "Zr96": [4.14, 5.07, 5.37], "Zr97": [0.85, 9.0, 1.66], "Zr107": [3.81, 6.07, 2.19]}}]}